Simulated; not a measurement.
{"material": "amorphous Al₄₂Si₃₆Hf₂₂ oxynitride with 21% N", "nominal_atomic_percent": {"Al": 16.03, "Hf": 8.4, "N": 12.98, "O": 48.85, "Si": 13.74}, "how_its_cells_were_made": "The learned potential PET-MAD-S 1.6 cooled 6 melts of about 100 atoms (starting temperature 3800 to 4500 K) at 83 to 98 K/ps, with its pressure corrected to DFT's, to 45% of their starting temperature, and then to 300 K in a few ps. VASP, in r²SCAN+rVV10 without spin, then relaxed each glass's atoms and volume at 0 K. Springs kept the hot anions from pairing. So fast a quench leaves more disorder than a real glass has, and the composition may really crystallise or unmix.", "cells": 6, "density": {"method": "The volume that VASP's r²SCAN+rVV10 gave after the learned potential's quench.", "known_error": "It was 4% from the measured density (root mean square) in 45 oxide glasses and dense films.", "g_per_cm3": 4.57}, "thermal_conductivity": {"method": "Calculated by the harmonic theory of Allen and Feldman, in r²SCAN+rVV10 without spin, by our plane-wave PAW DFT code. That relaxed each cell's atoms again at its volume, to 0.003 eV/Å, and found its force constants by perturbation theory, at 500 eV and Γ. They were interpolated to 4×4×4 wavevectors, with the long-ranged forces of the Born charges. A mode's diffusivity sums its couplings to the others by the heat flux, and we gave that sum's delta function a Gaussian's standard deviation of 1.4 to 1.5 meV, which is four spacings of the lower half of the modes. The modes have Bose–Einstein statistics, and the structure is frozen at every temperature. Anharmonicity, the long free paths of sound waves, any electrons' heat and a film's interfaces are left out.", "known_error": "It usually reads low, and it failed its check on films. For about 55 bulk oxide glasses at room temperature, it gave a median 0.8 of the measured value, and 0.65 to 1.1 for eight in ten. About a quarter of those were measured as diffusivities, which we multiplied by our own heat capacities. For 19 oxide and nitride films the median was 0.8 too, but that range was 0.5 to 1.6, and it predicted the changes between one laboratory's films no better than assuming none. In–Zn and In–Ga–Zn oxides read 0.45 to 0.75, and no oxide of Hf or Zr could be checked. Other temperatures are nearly unchecked, and the cold values can be much lower still, as Si₃N₄'s was at 100 K.", "numerical_tests": "In tests on three to fourteen oxide cells each, other k-points, a higher cutoff or HSE06 moved the value at 300 K by under 2%. Twice the atoms moved Al₂O₃'s by 2%, and SiO₂'s by −1 ± 8%. VASP's force constants, with our own sum, agreed within 3% in two cells.", "at_300_k_w_per_m_k": 0.904, "its_standard_error_over_the_cells": 0.02, "by_cell_at_300_k_w_per_m_k": {"1": 0.921, "2": 0.902, "3": 0.876, "4": 0.844, "5": 0.899, "6": 0.983}, "thermal_diffusivity_at_300_k_mm2_per_s": 0.404, "by_temperature_w_per_m_k": {"100 K": 0.379, "150 K": 0.569, "200 K": 0.714, "250 K": 0.822, "300 K": 0.904, "400 K": 1.01, "500 K": 1.08, "600 K": 1.12}}, "minimum_thermal_conductivity": {"method": "Cahill and Pohl's formula, for comparison, with the speeds of sound from Voigt's averages of VASP's r²SCAN+rVV10 elastic constants. For those a learned potential proposed how the ions follow a strain.", "known_error": "For about 75 oxides and nitrides, the value at 300 K was a median 1.0 times the measured one, and 0.7 to 1.6 for eight in ten. Such cells' Young's moduli average about a fifth under the measured ones, so the speeds are probably a tenth low.", "longitudinal_and_transverse_speeds_km_per_s": [6.15, 3.44], "at_300_k_w_per_m_k": 1.2, "at_high_temperature_w_per_m_k": 1.4}, "thermodynamics": {"method": "Our harmonic sums over the same r²SCAN+rVV10 modes of our DFT code, at constant volume.", "known_error": "They weren't checked against measurements. They leave out anharmonicity, expansion, the glass transition and the configurational entropy.", "heat_capacity_j_per_g_k": {"100 K": 0.164, "150 K": 0.268, "200 K": 0.357, "250 K": 0.43, "300 K": 0.49, "400 K": 0.574, "500 K": 0.628, "600 K": 0.663}, "vibrational_entropy_at_300_k_j_per_k_and_mole_of_atoms": 14.6, "zero_point_energy_mev_per_atom": 91.8}, "vibrations": {"method": "Our sums over the same harmonic r²SCAN+rVV10 modes and Allen–Feldman diffusivities of our DFT code, with the cells pooled. A participation ratio is 1 where all atoms share a mode's energy equally.", "known_error": "They weren't checked against measurements. In four cells of various glasses, VASP's wavenumbers agreed within about 5 cm⁻¹ (root mean square). So small a cell describes the lowest band poorly, and overstates a localised mode's participation ratio.", "columns": ["per cent of the modes", "their mean diffusivity in mm²/s", "per cent of the conductivity at 300 K", "their mean participation ratio at Γ", "per cent of the infrared intensity at Γ, by the Born charges of every cell"], "by_wavenumber_per_cm": {"0 to 100": [5.1, 0.685, 13.3, 0.15, 0.5], "100 to 200": [12.3, 0.478, 21.7, 0.31, 2.6], "200 to 300": [13.4, 0.451, 20.7, 0.44, 4.2], "300 to 400": [13.6, 0.415, 17.3, 0.44, 7.2], "400 to 500": [11.6, 0.351, 10.9, 0.4, 10.3], "500 to 600": [10.3, 0.292, 6.7, 0.35, 12.6], "600 to 700": [8.4, 0.262, 4.1, 0.3, 12.0], "700 to 800": [7.2, 0.222, 2.3, 0.23, 12.9], "800 to 900": [6.2, 0.203, 1.4, 0.15, 13.5], "900 to 1000": [5.6, 0.192, 0.9, 0.13, 10.9], "1000 to 1100": [4.4, 0.179, 0.5, 0.1, 8.5], "1100 to 1200": [1.7, 0.176, 0.1, 0.05, 4.5], "1200 to 1300": [0.1, 0.142, 0.0, 0.02, 0.3], "1300 to 1400": [0.1, 0.019, 0.0, 0.02, 0.2]}}, "dielectric_response": {"method": "Perturbation theory in r²SCAN+rVV10 by our DFT code, on a shifted 2×2×2 mesh, with the ions' part from the harmonic modes at Γ. One soft mode can dominate that part in a cell, so these are medians over every cell.", "known_error": "These weren't themselves checked against measurements. In 356 oxide cells both constants were a median 2% above those of a method in VASP, whose static constant erred by about 25% against measured oxides. That one was 1.6 to 1.8 times too high for five of nine films with much La or Zr, and only 0.4 to 0.6 of the four highest measured constants, those of Nb₂O₅, SrTa₂O₆, LaLuO₃ and a bismuth borate.", "electronic_dielectric_constant": 3.33, "static_dielectric_constant": 9.7, "mean_born_charges_e": {"Al": 2.84, "Hf": 4.43, "N": -2.37, "O": -1.99, "Si": 3.3}}, "run_times": ["r²SCAN+rVV10 relaxation, perturbation theory with a field and Allen–Feldman sums in our DFT code, 6 runs (97 to 102 atoms): 441 to 511 s each on 16 vCPUs (AMD EPYC)."]}